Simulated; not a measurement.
{"formula": "GeI2", "space_group": "P-3m1", "property": "the gap in a hybrid made for molecules, with unscreened exchange at long range", "method": {"name": "a long-range corrected hybrid, starting from the crystal as relaxed in r²SCAN+rVV10", "program": "dft", "settings": {"hybrid": "LC-wPBE"}, "run_in": "LC-ωPBE", "as_run": ["The DFT code calculated the crystal as relaxed in r²SCAN+rVV10, with no atom moved, in LC-ωPBE, which has no exact exchange at short range and 100% at long range, on PBE."], "in_general": "CAM-B3LYP (Yanai et al., 2004) and LC-ωPBE (Vydrov and Scuseria, 2006) lack a crystal's screening. Spin–orbit coupling and zero-point motion are left out. Allowing for those, in our tests CAM-B3LYP's gaps were 1 to 3 eV too wide in semiconductors and main-group oxides, and LC-ωPBE's 4 to 5, reaching 5 and 7 with partly filled d shells. CAM-B3LYP was within about 1 eV in alkali halides and alkaline-earth fluorides. The DFT code gives the levels and the moments. Our own scripts find the band edges, taking levels between the k-mesh's points from a like hybrid of shorter range.", "caveats": ["Spin–orbit coupling, which is left out, may narrow this gap. In our tests on 207 iodides, pooled over methods from PBE and r²SCAN to hybrids and G₀W₀, it took 0.2 eV off the gap in the median, and up to 0.5."]}, "notes": ["The DFT code calculated the crystal as relaxed in r²SCAN+rVV10, with no atom moved, in LC-ωPBE, which has no exact exchange at short range and 100% at long range, on PBE."], "values": {"band_gap_by_LC-ωPBE_in_eV": 6.88}, "structure": {"cell": {"a": 4.223, "c": 6.895}, "sites": [["Ge", "1a", 0, 0, 0], ["I", "2d", "1/3", "2/3", 0.2534]], "relaxed_in": "r²SCAN+rVV10", "starting_structure": "a calculated one from the Materials Cloud three-dimensional crystals database, as copied in the data set Massive Atomic Diversity"}, "notes_on_the_results": {"notes": ["Band gap (LC-ωPBE): 6.88 eV, direct, at A. The valence bands are as high at a point near k = (0.1, 0, 0.42), to within 0.01 eV. Spin–orbit coupling, which is left out, may narrow this gap. In our tests on 207 iodides, pooled over methods from PBE and r²SCAN to hybrids and G₀W₀, it took 0.2 eV off the gap in the median, and up to 0.5. r²SCAN+rVV10's own gap is 2.19 eV, and its least direct gap is 2.21 eV. Here k is in the reciprocal axes of the conventional cell."]}, "run_times": {"this_calculation": ["LC-ωPBE single point (3 atoms, 144 k-points): 17 s on 16 vCPUs (AMD EPYC).", "The DFT code, double-range-separated hybrid single point with band energies (3 atoms, 144 k-points, bands at 3 k-points): 78 s on 16 vCPUs (AMD EPYC).", "Together these used 25 vCPU-minutes."]}}